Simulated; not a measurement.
{"film": "amorphous In–Ga–Zn oxide (In:Ga:Zn = 1:1:2)", "defect": "two H in an oxygen vacancy", "method": "Plane-wave PAW DFT in our DFT code, at the one k-point (¼, ¼, ¼) and at the film's own fixed lattice. r²SCAN found the structures, with the middle of a smooth cutoff at 330 eV in the searches and then at 540 eV. HSE06, DD-PBE0 and HISS are single points at those structures, at 510 eV. DD-PBE0 has 1/ε∞ = 0.28 of exact exchange, by the film's calculated ε∞, and HISS is a double range-separated hybrid. An even number of electrons was relaxed without spin, and then tested for a lower magnetic state in r²SCAN, but in the hybrids only at saddles with a narrow gap. \"HSE06, relaxed\" is no single point, but has each structure converged again in HSE06. At each charge DFT relaxed starting structures about the site, and for a full shell that stayed there a learned potential proposed more. The lowest form at the site was taken, which needn't be the lowest in the cell. Where hops were searched, it then settled, step by step, into any lower minimum that it reaches with its electrons kept, either over less than 0.2 eV or, if that minimum is no hop away, by a way no higher than its lowest hop. Values are for the settled form unless they say otherwise. At charge 0 only forms with both H on metals were searched, and others may lie lower. At +2, which was searched less widely, the pair is H₂, or one H on metal with a hydroxyl near it. A formation energy has the Fermi level at the conduction edge, counts O from ½O₂ and H from ½H₂ at rest, and has Kumagai and Oba's correction for a charge's images. A level (q/q′) is the Fermi level at which those charges tie. Levels are counted from the same method's conduction edge in the perfect cell, with its atoms at rest, so a negative one is in the gap and a positive one in the band. A hop moves an O or H by over 1.5 Å to another site, or changes what an H is bonded to. It keeps any trapped electrons at every minimum and saddle on its way, and in r²SCAN has a barrier back of at least 0.15 eV. Its barrier is r²SCAN's highest saddle over the start, with no zero-point energy or correction for images. Where it has several, those within 0.1 eV of that one were tested too, and some lower ones, as where its prefactor is large. Its rate adds the waiting time over any of them that lengthens the wait by a quarter or more in some method. An untested one may still be the slowest. A rate is along that one way, and counts no time in any minimum but the start. A hop's end may fall further. A single hop may be undone, so these aren't the activation energies of diffusion. Rates are from harmonic transition-state theory with quantum modes and no thermal expansion, times Skodje and Truhlar's tunnelling factor for a parabolic barrier. A prefactor is one saddle's rate divided by exp(−barrier/kT), so it includes the zero-point energy, which the barrier leaves out. Every method's rate has r²SCAN's prefactor, in which any other mode within 15 cm⁻¹ of zero counts as 15. A site that has no such form, as one that traps nothing, has no value. A hop is a site's lowest of its sort in r²SCAN, even where the defect would sooner ionise. A site has no value where none of that sort was converged, and may have none where its search suggests a lower one, so those that have one needn't be typical. Nor has it one in a method in which the hop is shallow, with a filled level at its start or a counted saddle over the conduction edge or within 0.3 eV of it. Two sites of a cell that give the same values, as where they lead to one form, count once. Each quantity is over the sites that have it in all the methods shown, and a method that lacks over a fifth of its sites isn't shown. Sites are grouped by the metals about the vacant site, the hydroxyl's O or the hydride, and for a level about the O that was taken out.", "film's_making": "The film is modelled by 8 cubic, periodic and stoichiometric cells of 162 atoms, with no surface and no hydrogen of their own. A learned potential cooled each from a melt, at 30 K/ps from 1,900 to 700 K, at no pressure. Most compositions were cooled more slowly, but those like this one then tend to crystallise. r²SCAN relaxed the cells to zero pressure, though a cube keeps a shear stress of about 1 GPa, and aged them: it put a vacancy (neutral, and +2) or a proton at each O, or a hydride beside each metal atom, relaxed, undid that and relaxed again, and kept any form that was over 0.04 eV lower with no O–O or metal–metal bond. A wider search can still find lower ones. A sputtered or ALD film isn't made so, and its structure may differ.", "known_errors": {"levels": "At 34 sites r²SCAN's search was repeated with twice the effort and another seed. Of their 60 forms, 49 kept their energy within 0.05 eV. Seven came out lower, by up to 0.4 eV (about 30% of r²SCAN's gap), and four higher, by up to 0.75. Forms in five compositions were relaxed again in cells eight times as large, in r²SCAN at the lower cutoff and with no new search. Some bare vacancies then gave their electrons to the band, and fell by 0.4 to 1.5 eV (30% of r²SCAN's gap or more), so the small cell can hold forms that a film wouldn't. They were all three neutral ones whose filled level lay within 0.3 eV of the conduction edge, three of 13 from there to 0.7, and seven of nine at +1 within 0.6, but none of 13 deeper forms. With electrons kept at the defect, 39 levels moved by 0.05 eV (root mean square; 4% of that gap), and 81 formation energies by 0.06, but 20 others, in which more than five atoms move over 0.5 Å, by 0.18 (15%). At the same structures, 16 r²SCAN levels differed in VASP by 0.04 eV, and 40 formation energies by 0.07 (root mean squares; 3 and 5% of the gap). From each method's conduction edge, 29 levels lay on average 0.57 eV higher in r²SCAN than in the RPA with G₀W₀'s edge, and 0.40 higher in HSE06 (19 and 14% of G₀W₀'s gap). DD-PBE0's and HISS's differed from the RPA's by 2 and 5% of it (root mean squares), though their gaps are 17% wider.", "hops": "At 34 sites r²SCAN's search was repeated with twice the effort and another seed. Of their 50 lowest barriers, 37 stayed within 0.05 eV. The rest moved by a median of 24%, and three several-fold, mostly as the defect began in another form. At the full cutoff and with opposite finite differences, 12 hops' r²SCAN prefactors moved by 0.08 of a decade (root mean square; 20%), but the harmonic approximation itself wasn't tested. Converged again in cells eight times as large, in r²SCAN at the lower cutoff, 61 barriers moved by 0.10 eV (root mean square; 12% of their mean), and most where the defect rearranges the film widely. Nine more had saddles whose filled level lay over r²SCAN's conduction edge or within 0.3 eV of it, and at least four of those ionised. Even with their electrons kept at the defect, the nine fell by 25% on average (17% in HSE06 at those structures), and two by over 75%. At the same structures, 31 r²SCAN barriers differed in VASP by 0.05 eV (root mean square; 6%). Against the RPA at the same structures, 36 barriers of defects with H were on average 12% lower in r²SCAN, and 7 to 8% in HSE06 and DD-PBE0, while HISS's scattered by 12%. For 24 of bare vacancies, the root mean square difference was 5% in HSE06 and DD-PBE0, 10% in r²SCAN and 14% in HISS."}, "lab_check": {"levels": "We found no measured thermodynamic level or formation energy of this defect in an amorphous film, so those and their trends with composition are unchecked. HSE06's gap of amorphous InGaZnO₄ is 21% under measured ones, and DD-PBE0's and HISS's are 8 to 9% over.", "hops": "We found no measured barrier or rate that is known to be this defect's, so these values are unchecked. Models of films' anneals and transistors' drift that were built on like calculations have missed their tests against measurements."}, "density_g/cm³": 5.67, "sites": "8 in 8 cells, each chosen at random, apart from its cell's others", "of_which_are_in_a_lower_form_of_their_cell,_to_which_the_defect_led,_and_needn't_be_typical": 1, "mean_gap_eV": {"r²SCAN": 1.37, "HSE06": 2.5, "DD-PBE0": 3.49, "HISS": 3.41, "HSE06, relaxed": 2.55}, "sites_that_trap_no_further_electrons_in_r²SCAN,_which_alone_searched_them": 0, "other_sites_by_their_stable_charge_at_the_conduction_edge,_before_any_hop": {"r²SCAN": {"+2": 8}, "HSE06": {"+2": 7, "0": 1}, "DD-PBE0": {"0": 5, "+2": 3}, "HISS": {"0": 4, "+2": 4}, "HSE06, relaxed": {"+2": 7, "0": 1}}, "sites_whose_lowest_way_out_found_in_r²SCAN_is_to_ionise,_by_charge": {"0": 1}, "the level (+2/0) from the conduction edge, in eV": {"sites": 8, "mean": {"r²SCAN": 0.57, "HSE06": 0.36, "DD-PBE0": -0.06, "HISS": -0.03, "HSE06, relaxed": 0.33}, "standard_deviation": {"r²SCAN": 0.19, "HSE06": 0.22, "DD-PBE0": 0.24, "HISS": 0.28, "HSE06, relaxed": 0.22}, "least": {"r²SCAN": 0.26, "HSE06": -0.03, "DD-PBE0": -0.48, "HISS": -0.56, "HSE06, relaxed": -0.05}, "most": {"r²SCAN": 0.91, "HSE06": 0.73, "DD-PBE0": 0.32, "HISS": 0.39, "HSE06, relaxed": 0.69}}, "the level (+2/0) from the conduction edge once each charge has made the most downhill of its lowest few hops, if any, in eV": {"sites": 8, "mean": {"r²SCAN": 0.49, "HSE06": 0.27, "DD-PBE0": -0.14, "HISS": -0.06, "HSE06, relaxed": 0.24}, "standard_deviation": {"r²SCAN": 0.23, "HSE06": 0.26, "DD-PBE0": 0.27, "HISS": 0.3, "HSE06, relaxed": 0.25}, "least": {"r²SCAN": 0.26, "HSE06": -0.03, "DD-PBE0": -0.48, "HISS": -0.56, "HSE06, relaxed": -0.05}, "most": {"r²SCAN": 0.91, "HSE06": 0.73, "DD-PBE0": 0.32, "HISS": 0.39, "HSE06, relaxed": 0.69}}, "the formation energy at charge +2, in eV": {"sites": 8, "mean": {"r²SCAN": 2.57, "HSE06": 2.82, "DD-PBE0": 3.67, "HISS": 3.74, "HSE06, relaxed": 2.88}, "standard_deviation": {"r²SCAN": 0.21, "HSE06": 0.22, "DD-PBE0": 0.23, "HISS": 0.23, "HSE06, relaxed": 0.22}, "least": {"r²SCAN": 2.4, "HSE06": 2.64, "DD-PBE0": 3.48, "HISS": 3.52, "HSE06, relaxed": 2.69}, "most": {"r²SCAN": 3.02, "HSE06": 3.28, "DD-PBE0": 4.13, "HISS": 4.2, "HSE06, relaxed": 3.33}}, "the formation energy at charge 0, in eV": {"sites": 8, "mean": {"r²SCAN": 3.72, "HSE06": 3.54, "DD-PBE0": 3.54, "HISS": 3.68, "HSE06, relaxed": 3.54}, "standard_deviation": {"r²SCAN": 0.26, "HSE06": 0.29, "DD-PBE0": 0.3, "HISS": 0.37, "HSE06, relaxed": 0.29}, "least": {"r²SCAN": 3.44, "HSE06": 3.22, "DD-PBE0": 3.17, "HISS": 3.09, "HSE06, relaxed": 3.22}, "most": {"r²SCAN": 4.29, "HSE06": 4.14, "DD-PBE0": 4.15, "HISS": 4.35, "HSE06, relaxed": 4.14}}, "the energy of filling the same site's vacancy from H₂, from charge 0 to 0, for each H and with electrons at the conduction edge, in eV": {"sites": 7, "mean": {"r²SCAN": 0.13, "HSE06": 0.15, "DD-PBE0": 0.11, "HISS": 0.0, "HSE06, relaxed": 0.15}, "standard_deviation": {"r²SCAN": 0.16, "HSE06": 0.18, "DD-PBE0": 0.2, "HISS": 0.25, "HSE06, relaxed": 0.18}, "least": {"r²SCAN": -0.08, "HSE06": -0.09, "DD-PBE0": -0.16, "HISS": -0.42, "HSE06, relaxed": -0.08}, "most": {"r²SCAN": 0.33, "HSE06": 0.36, "DD-PBE0": 0.34, "HISS": 0.31, "HSE06, relaxed": 0.36}}, "the energy of filling the same site's vacancy from H₂, from charge +2 to 0, for each H and with electrons at the conduction edge, in eV": {"sites": 8, "mean": {"r²SCAN": 0.09, "HSE06": -0.14, "DD-PBE0": -0.59, "HISS": -0.61, "HSE06, relaxed": -0.17}, "standard_deviation": {"r²SCAN": 0.25, "HSE06": 0.27, "DD-PBE0": 0.27, "HISS": 0.32, "HSE06, relaxed": 0.26}, "least": {"r²SCAN": -0.3, "HSE06": -0.54, "DD-PBE0": -0.99, "HISS": -1.03, "HSE06, relaxed": -0.56}, "most": {"r²SCAN": 0.42, "HSE06": 0.25, "DD-PBE0": -0.17, "HISS": -0.1, "HSE06, relaxed": 0.23}}, "the barrier of the lowest hop found at charge 0 (H moves among the metals), in eV": {"sites": 8, "mean": {"r²SCAN": 0.85, "HSE06": 0.92, "DD-PBE0": 0.94, "HISS": 1.03, "HSE06, relaxed": 0.91}, "standard_deviation": {"r²SCAN": 0.41, "HSE06": 0.39, "DD-PBE0": 0.39, "HISS": 0.39, "HSE06, relaxed": 0.39}, "least": {"r²SCAN": 0.29, "HSE06": 0.34, "DD-PBE0": 0.35, "HISS": 0.44, "HSE06, relaxed": 0.33}, "most": {"r²SCAN": 1.39, "HSE06": 1.41, "DD-PBE0": 1.44, "HISS": 1.58, "HSE06, relaxed": 1.41}, "note": "In r²SCAN the defect would probably ionise first at 1 of them."}, "log10 of the rate per second of the lowest hop found at charge 0 (H moves among the metals), at 100 °C": {"sites": 8, "mean": {"r²SCAN": 2.2, "HSE06": 1.3, "DD-PBE0": 1.0, "HISS": -0.3, "HSE06, relaxed": 1.3}, "standard_deviation": {"r²SCAN": 5.7, "HSE06": 5.6, "DD-PBE0": 5.5, "HISS": 5.4, "HSE06, relaxed": 5.6}}, "log10 of the rate per second of the lowest hop found at charge 0 (H moves among the metals), at 250 °C": {"sites": 8, "mean": {"r²SCAN": 5.3, "HSE06": 4.7, "DD-PBE0": 4.5, "HISS": 3.6, "HSE06, relaxed": 4.7}, "standard_deviation": {"r²SCAN": 4.0, "HSE06": 4.0, "DD-PBE0": 4.0, "HISS": 3.9, "HSE06, relaxed": 4.0}}, "log10 of the rate per second of the lowest hop found at charge 0 (H moves among the metals), at 400 °C": {"sites": 8, "mean": {"r²SCAN": 7.0, "HSE06": 6.6, "DD-PBE0": 6.4, "HISS": 5.8, "HSE06, relaxed": 6.6}, "standard_deviation": {"r²SCAN": 3.1, "HSE06": 3.1, "DD-PBE0": 3.1, "HISS": 3.1, "HSE06, relaxed": 3.1}}, "the barrier of the lowest hop found at charge 0 (from two H on metals to H₂), in eV": {"sites": 7, "mean": {"r²SCAN": 1.1, "HSE06": 1.2, "DD-PBE0": 1.26, "HISS": 1.43, "HSE06, relaxed": 1.21}, "standard_deviation": {"r²SCAN": 0.33, "HSE06": 0.38, "DD-PBE0": 0.4, "HISS": 0.47, "HSE06, relaxed": 0.37}, "least": {"r²SCAN": 0.57, "HSE06": 0.6, "DD-PBE0": 0.64, "HISS": 0.75, "HSE06, relaxed": 0.6}, "most": {"r²SCAN": 1.45, "HSE06": 1.7, "DD-PBE0": 1.82, "HISS": 2.16, "HSE06, relaxed": 1.69}, "note": "In r²SCAN the defect would probably ionise first at 1 of them."}, "log10 of the rate per second of the lowest hop found at charge 0 (from two H on metals to H₂), at 100 °C": {"sites": 7, "mean": {"r²SCAN": -0.6, "HSE06": -2.1, "DD-PBE0": -2.9, "HISS": -5.1, "HSE06, relaxed": -2.1}, "standard_deviation": {"r²SCAN": 3.9, "HSE06": 4.4, "DD-PBE0": 4.7, "HISS": 5.5, "HSE06, relaxed": 4.4}}, "log10 of the rate per second of the lowest hop found at charge 0 (from two H on metals to H₂), at 250 °C": {"sites": 7, "mean": {"r²SCAN": 3.4, "HSE06": 2.4, "DD-PBE0": 1.8, "HISS": 0.2, "HSE06, relaxed": 2.4}, "standard_deviation": {"r²SCAN": 2.6, "HSE06": 3.0, "DD-PBE0": 3.2, "HISS": 3.7, "HSE06, relaxed": 3.0}}, "log10 of the rate per second of the lowest hop found at charge 0 (from two H on metals to H₂), at 400 °C": {"sites": 7, "mean": {"r²SCAN": 5.6, "HSE06": 4.9, "DD-PBE0": 4.4, "HISS": 3.2, "HSE06, relaxed": 4.8}, "standard_deviation": {"r²SCAN": 2.0, "HSE06": 2.2, "DD-PBE0": 2.4, "HISS": 2.8, "HSE06, relaxed": 2.2}}, "the barrier of the lowest hop found at charge 0 (from two H on metals to one H on metal and a hydroxyl), in eV": {"sites": 7, "mean": {"r²SCAN": 1.03, "HSE06": 1.1, "DD-PBE0": 1.15, "HISS": 1.32, "HSE06, relaxed": 1.11}, "standard_deviation": {"r²SCAN": 0.42, "HSE06": 0.45, "DD-PBE0": 0.47, "HISS": 0.51, "HSE06, relaxed": 0.45}, "least": {"r²SCAN": 0.5, "HSE06": 0.5, "DD-PBE0": 0.52, "HISS": 0.62, "HSE06, relaxed": 0.5}, "most": {"r²SCAN": 1.68, "HSE06": 1.72, "DD-PBE0": 1.78, "HISS": 1.99, "HSE06, relaxed": 1.71}, "note": "In r²SCAN the defect would probably ionise first at 1 of them."}, "log10 of the rate per second of the lowest hop found at charge 0 (from two H on metals to one H on metal and a hydroxyl), at 100 °C": {"sites": 7, "mean": {"r²SCAN": 0.4, "HSE06": -0.6, "DD-PBE0": -1.2, "HISS": -3.5, "HSE06, relaxed": -0.6}, "standard_deviation": {"r²SCAN": 5.3, "HSE06": 5.6, "DD-PBE0": 5.8, "HISS": 6.3, "HSE06, relaxed": 5.5}}, "log10 of the rate per second of the lowest hop found at charge 0 (from two H on metals to one H on metal and a hydroxyl), at 250 °C": {"sites": 7, "mean": {"r²SCAN": 4.0, "HSE06": 3.3, "DD-PBE0": 2.9, "HISS": 1.2, "HSE06, relaxed": 3.3}, "standard_deviation": {"r²SCAN": 3.8, "HSE06": 4.0, "DD-PBE0": 4.1, "HISS": 4.5, "HSE06, relaxed": 4.0}}, "log10 of the rate per second of the lowest hop found at charge 0 (from two H on metals to one H on metal and a hydroxyl), at 400 °C": {"sites": 7, "mean": {"r²SCAN": 6.1, "HSE06": 5.5, "DD-PBE0": 5.2, "HISS": 3.9, "HSE06, relaxed": 5.5}, "standard_deviation": {"r²SCAN": 2.9, "HSE06": 3.1, "DD-PBE0": 3.2, "HISS": 3.5, "HSE06, relaxed": 3.1}}}